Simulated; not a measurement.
{"formula": "FrIrCl6", "space_group": "R-3m", "property": "electric field gradients and quadrupole couplings", "method": {"name": "r²SCAN+rVV10", "program": "dft", "known_error": "These runs use the DFT code's usual PAW data, as the ground state did."}, "notes": ["The gradients are for atoms at rest. Vzz is the tensor's principal value of largest size. A coupling is the size of eQVzz/h, for the isotope's tabulated quadrupole moment Q (Stone, IAEA, INDC(NDS)-0833, 2021).", "Spin–orbit coupling is left out, which can move the gradients at and beside Ir. In our tests it moved some heavy elements' by next to nothing, and Bi's in Bi₂Se₃ by over half.", "We haven't compared a gradient at Fr with measurement, so the known error doesn't cover it.", "The gradients are those of the magnetic state, whose order, uneven filling of the orbitals or slight distortion can give a site a gradient or an asymmetry that the structure's symmetry forbids. Where it makes a site's atoms differ, the largest is given. An NQR line leaves out the hyperfine field of that order, which would split it.", "The gradient at Ir depends on how its open d shell is filled, which spin–orbit coupling, left out here, can change. In our tests on four salts of Fe with nearly degenerate d orbitals, the splittings were mostly 1.6 to 3 times too large.", "The remaining notes are on the crystal's structure and ground state.", "Nearly all the compounds of Fr from which the hull is built are copies of like elements' compounds, so a missing competing phase is likelier than usual.", "Without a U, r²SCAN+rVV10 can turn an insulating oxide or halide with moments into a metal.", "The magnetic orders were compared without spin–orbit coupling, which is strong on Ir, and can change which is lowest.", "r²SCAN+rVV10 can give a metal moments that are too large, or that the real one lacks, and can choose the wrong order."], "caution": "Some of these results are doubtful; see the notes after them.", "values": {"sites": {"Fr": {"Vzz_1e21_V_per_m2": 8.66, "asymmetry": 0.0}, "Ir": {"Vzz_1e21_V_per_m2": 8.82, "asymmetry": 0.0, "Vzz_axis": "along c", "isotope": "191Ir", "quadrupole_coupling_size_MHz": 174, "highest_NQR_line_MHz": 87.0}, "Cl": {"Vzz_1e21_V_per_m2": 21.5, "asymmetry": 0.1, "isotope": "35Cl", "quadrupole_coupling_size_MHz": 42.4, "highest_NQR_line_MHz": 21.2}}}, "structure": {"cell": {"a": 6.703, "c": 18.034}, "sites": [["Fr", "3a", 0, 0, 0], ["Ir", "3b", 0, 0, 0.5], ["Cl", "18h", 0.1625, 0.8375, 0.427]], "relaxed_in": "r²SCAN+rVV10", "starting_structure": "a guess, made by putting other elements into another crystal's structure, with its cell estimated from like compounds, by learned potentials and a fit to DFT's volumes"}, "ground_state": {"method": "r²SCAN+rVV10", "program": "dft", "energy_above_hull_meV_per_atom": 33, "magnetic_order": "ferromagnetic"}, "notes_on_the_results": {"notes": ["By Löwdin's projections in the DFT code, Ir's d orbitals hold 7.23 electrons, and dxy + dx²−y² − (dxz + dyz)/2 − dz² is +0.10, with z along the axis of Vzz. These counts move charge from anions to cations, so they compare only between sites with like neighbours, and to about 0.03 electron. A positive imbalance makes Vzz more positive, but uneven p orbitals, which aren't counted, often outweigh it.", "The gradient at Ir is less sure than the known error says.", "At Fr and Cl, a coarser mesh of k-points may change the gradient by up to a quarter, or by 0.04 × 10²¹ V/m² where it is small.", "The remaining notes are on the crystal's structure and ground state.", "The Ir ions lie on a symmetry axis and, by a rough count from the net moment, may have their d level partly filled. Uniform strains that split it led to no clearly lower state, but no run started from a Jahn–Teller distortion that alternates from ion to ion. So r²SCAN+rVV10 could have missed a gap that needs such a distortion, or an order of the orbitals or charges.", "By the formula's charges, its Ir has four 5d electrons, and in an octahedron spin–orbit coupling usually leaves such an ion with no moment (J = 0). So the real crystal may well have no moments on Ir, and no order of them. In our tests K₂OsBr₆ and Ba₂YIrO₆ kept their moments even with the coupling, though both are really non-magnetic (Warzanowski et al., doi:10.1103/PhysRevB.108.125120, 2023; and Hammerath et al., arXiv:1707.06027, 2017)."]}, "run_times": {"this_property": ["r²SCAN+rVV10 single point with electric field gradients (8 atoms, 12×12×12 k-mesh, spin-polarised): 53 s on 16 vCPUs (Intel Xeon).", "r²SCAN+rVV10 single point with electric field gradients on a coarser k-mesh as a check (8 atoms, 1,024 k-points, spin-polarised): 2.2 min on 4 vCPUs (Intel Xeon).", "r²SCAN+rVV10 single point (8 atoms, 8×8×8 k-mesh, spin-polarised): 17 s on 16 vCPUs (AMD EPYC).", "Together these used 27 vCPU-minutes."]}}